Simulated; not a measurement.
{"formula": "NaSrAcCl6", "space_group": "P4_2nm", "property": "relaxed structure and formation energy", "method": {"name": "r²SCAN+rVV10", "program": "dft", "known_error": "On compounds with a large volume per atom in our tests, it missed measured formation enthalpies by 0.06 eV per atom and volumes by 1.7% on average."}, "notes": ["A learned potential took the relaxation's first steps, and DFT finished it. No distortion of lower symmetry was looked for, except any that an order of spins or orbitals brings, so the crystal may be unstable against one.", "The values with spin–orbit coupling rest on a further run, with no atom moved. All the others leave it out.", "The hull is built from a list of measured and predicted phases of these elements, in the same method. Most of those were relaxed by a learned potential and then loosely by DFT, which in a few left the potential's cell as it was.", "A label such as Cl1 counts that element's sites, in the structure's order.", "The formation energy is relative to bcc Na, fcc Sr (ferromagnetic in r²SCAN+rVV10, unlike the real metal; the moments lower that metal by about 8 meV per Sr atom), fcc Ac and Cl₂ molecules.", "Our list of phases has no other structure of this formula, so none was compared.", "Actinium has no stable isotope, so this crystal is radioactive.", "The gap of a halide in r²SCAN+rVV10 is typically 25 to 35% too narrow, by our tests."], "values": {"formation_energy_eV_per_atom": -2.66, "energy_above_hull_meV_per_atom": 110, "cohesive_energy_eV_per_atom": 4.3, "band_gap_eV": 5.76, "gap_is_direct": true, "least_direct_gap_eV": 5.76, "density_g_per_cm3": 3.17, "volume_Å3_per_atom": 32.03, "magnetic_order": "none", "formation_energy_with_spin_orbit_eV_per_atom": -2.659, "band_gap_with_spin_orbit_eV": 5.76, "least_direct_gap_with_spin_orbit_eV": 5.76, "dimensions_of_bonding": 3, "is_polar": true, "nearest_neighbours_Å": {"Na–Cl": 2.8, "Sr–Cl": 2.86, "Ac–Cl": 2.88}, "neighbours": {"Na": "6 Cl (4 at 2.80 and 2 at 2.81 Å) [NaCl₆ octahedron, angles 80 to 100°]", "Sr": "6 Cl (2 at 2.86, 2 at 2.88 and 2 at 2.89 Å) [SrCl₆ octahedron, angles 77 to 101°]", "Ac": "6 Cl (2 at 2.88 and 4 at 2.89 Å) [AcCl₆ octahedron, angles 78 to 100°]", "Cl1": "1 Na at 2.81 Å, 1 Sr at 2.86 Å and 1 Ac at 2.89 Å", "Cl2": "1 Na at 2.80 Å, 1 Ac at 2.88 Å and 1 Sr at 2.88 Å", "Cl3": "1 Na at 2.80 Å, 1 Ac at 2.89 Å and 1 Sr at 2.89 Å"}, "lowest_mixture_of_other_formulas": [{"formula": "AcCl3", "space_group": "P6_3/m", "share_of_atoms": 0.444, "formation_energy_eV_per_atom": -2.962, "structure_is_from": "the Materials Project"}, {"formula": "SrCl2", "space_group": "Pnma", "share_of_atoms": 0.333, "formation_energy_eV_per_atom": -2.932, "structure_is_by_analogy": true}, {"formula": "NaCl", "space_group": "Fm-3m", "share_of_atoms": 0.222, "formation_energy_eV_per_atom": -2.147, "structure_is_from": "the Materials Project"}], "energy_above_that_mixture_meV_per_atom": 110}, "structure": {"cell": {"a": 6.617, "c": 13.168}, "sites": [["Na", "2a", 0, 0, 0], ["Sr", "2a", 0, 0, 0.3337], ["Ac", "2a", 0, 0, 0.6671], ["Cl", "4c", 0.1942, 0.1942, 0.8377], ["Cl", "4c", 0.1927, 0.1927, 0.1629], ["Cl", "4c", 0.2011, 0.2011, 0.5007]], "relaxed_in": "r²SCAN+rVV10", "before_relaxation": {"source": "a calculated one from the Alexandria database", "space_group": "P4_2nm", "cell": {"a": 6.754, "c": 13.311}, "sites": [["Na", "2a", 0, 0, 0], ["Sr", "2a", 0, 0, 0.3329], ["Ac", "2a", 0, 0, 0.6672], ["Cl", "4c", 0.1949, 0.1949, 0.8339], ["Cl", "4c", 0.1963, 0.1963, 0.1647], ["Cl", "4c", 0.1962, 0.1962, 0.5016]]}}, "notes_on_the_results": {"notes": ["Through its 6 Cl, Na shares edges with 1 Sr and 1 Ac, and corners with 4 Sr and 4 Ac. Through its 6 Cl, Sr shares edges with 1 Na and 1 Ac, and corners with 4 Na and 4 Ac. Through its 6 Cl, Ac shares edges with 1 Na and 1 Sr, and corners with 4 Na and 4 Sr.", "The SrCl₂ in the mixture lies 9 meV per atom below a measured form, which is in space group Fm-3m (COD 1541509).", "No moments survive from a start with parallel spins.", "The band gap is direct, at Γ."]}, "run_times": {"relaxation_and_ground_state": ["The learned potential PET-MAD, first guess at the structure, which DFT may not use (18 atoms): 11 s on 4 vCPUs (Intel Xeon).", "r²SCAN+rVV10 single point, 3 runs (18 atoms): from 52 s (18 k-points) to 2.1 min (16 k-points, spin-polarised) on 4 vCPUs (Intel Xeon), summing to 4.5 min.", "r²SCAN+rVV10 relaxation (18 atoms, 16 k-points, 5 steps): 53 s on 16 vCPUs (Intel Xeon).", "r²SCAN+rVV10 single point with band energies (18 atoms, 16 k-points, bands at 30 k-points): 40 s on 16 vCPUs (Intel Xeon).", "r²SCAN+rVV10 single point with band energies (18 atoms, 16 k-points, bands at 3 k-points): 60 s on 4 vCPUs (Intel Xeon).", "r²SCAN+rVV10+SOC single point with band energies (18 atoms, 18 k-points, bands at 8 k-points): 2.8 min on 16 vCPUs (Intel Xeon).", "Together these used 92 vCPU-minutes."]}}